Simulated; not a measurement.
{"formula": "Cs2PdI2Cl2", "space_group": "Pmm2", "property": "orbital make-up of the electronic states", "method": {"name": "r²SCAN+rVV10, with Löwdin's projections of the states", "program": "our DFT code", "known_error": "In our tests on 61 crystals, our DFT code and VASP agreed within 0.05 eV on a centre and 1 point on a share nine times in ten, but another choice of orbitals often changes a share by 10 to 60% of itself, and typically moves a centre by 0.1 eV, or by 0.3 for an early metal's d and 0.7 for a metal's p."}, "notes": ["Our DFT code projects the states on free atoms' orbitals, made orthogonal by Löwdin's method, and our own script averages over energy, so counts and shares are approximate.", "A shell's centre is the mean energy of the middle 80% of its filled states, over all its element's atoms, and its marks are the means around their 10% and 90% points. Its count includes its share of the bonds, so a formally empty shell has one too.", "Energies are from the valence-band top, and states are counted down to −12 eV, or −17 for Cs 5p, I 5p and Cl 3p. A shell may have gaps between its marks, so its centre is a mean and needn't be a level. Weight in a distant band can pull a mark far out, and the centre too.", "The shares of the highest filled and the lowest empty state are means over any states that are degenerate with them. Those within 0.3 eV can differ, since a flatter band nearby can outweigh that state.", "The rest of the states lies in shells that aren't named, such as most elements' outer s, or in no orbital, as between the atoms. Most metals' empty p shells aren't projected on, so their neighbours' counts and shares take in part of that weight.", "The empty d shell of Cs isn't projected on, so the other atoms' shares take in part of that weight.", "These states are calculated without spin–orbit coupling, which would split Cs 5p and I 5p.", "The remaining notes are on the crystal's structure and ground state.", "In our tests on compounds of Rh, Ir, Pd, Pt or Au with oxygen or a halogen, the gap in r²SCAN+rVV10 was typically 30 to 50% narrower than HSE06's, which may itself be too wide.", "With spin–orbit coupling a gap in r²SCAN+rVV10 is usually too narrow, so it needn't be nearer the real one than the gap without."], "values": {"filled_shells": {"Cs 5p": {"electrons_per_atom": 6.0, "centre_eV": -7.16, "lower_mark_eV": -7.3, "upper_mark_eV": -7.0}, "Pd 4d": {"electrons_per_atom": 9.0, "centre_eV": -1.55, "lower_mark_eV": -3.8, "upper_mark_eV": -0.3}, "I 5p": {"electrons_per_atom": 5.4, "centre_eV": -1.34, "lower_mark_eV": -3.1, "upper_mark_eV": -0.2}, "Cl 3p": {"electrons_per_atom": 5.6, "centre_eV": -2.39, "lower_mark_eV": -4.0, "upper_mark_eV": -0.9}}, "shares_within_0.3_eV_of_the_valence_band_top_percent": {"I 5p": 56, "Pd 4d": 33, "Cl 3p": 9, "the rest": 2}, "shares_within_0.3_eV_of_the_conduction_band_bottom_percent": {"Pd 4d": 41, "I 5p": 33, "Cl 3p": 20, "the rest": 7}, "shares_of_the_highest_filled_state_percent": {"I 5p": 61, "Pd 4d": 34, "Cl 3p": 4, "the rest": 1}, "shares_of_the_lowest_empty_state_percent": {"Pd 4d": 42, "I 5p": 30, "Cl 3p": 19, "the rest": 9}}, "structure": {"cell": {"a": 4.774, "b": 7.829, "c": 7.823}, "sites": [["Cs", "1a", 0, 0, 0], ["Cs", "1b", 0, 0.5, 0.4011], ["Pd", "1c", 0.5, 0, 0.4554], ["I", "2h", 0.5, 0.2357, 0.689], ["Cl", "2h", 0.5, 0.2137, 0.2404]], "relaxed_in": "r²SCAN+rVV10", "starting_structure": "a calculated one from the Open Quantum Materials Database"}, "ground_state": {"method": "r²SCAN+rVV10", "program": "our DFT code", "energy_above_hull_meV_per_atom": 53, "magnetic_order": "none"}, "notes_on_the_results": {"notes": ["The highest energy at which Cs 5p holds most of the states is −6.97 eV, and the next band begins 2.80 eV above that."]}, "run_times": {"this_property": ["Our DFT code, r²SCAN+rVV10 single point with density of states (7 atoms, 96 k-points, 588-point k-mesh for the density of states): 33 s on 16 vCPUs (Intel Xeon)."]}}